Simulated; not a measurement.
{"formula": "Ta2AuZn", "space_group": "P4mm", "property": "Mössbauer parameters", "of": {"nucleus": "197Au"}, "method": {"name": "r²SCAN", "program": "dft", "known_error": "Those of linear gold(I) were 11 to 38% too small, and those of square-planar gold(III) up to 1.9 mm/s off, most of all where the measured one is near zero."}, "notes": ["Spin–orbit coupling is left out, which can move the gradients at and beside Ta and Au. In our tests it moved some heavy elements' by next to nothing, and Bi's in Bi₂Se₃ by over half.", "The line was fitted to shifts from −1.47 to +2.45 mm/s, so one outside that range may be further off."], "structure": {"cell": {"a": 2.828, "c": 8.364}, "sites": [["Ta", "1a", 0, 0, 0], ["Ta", "1b", 0.5, 0.5, 0.2736], ["Au", "1a", 0, 0, 0.5279], ["Zn", "1b", 0.5, 0.5, 0.7581]], "relaxed_in": "r²SCAN", "starting_structure": "a calculated one from the Alexandria database"}, "values": {"sites": {"Au": {"isomer_shift_mm_per_s": null, "quadrupole_splitting_mm_per_s": -0.71, "Vzz_1e21_V_per_m2": -6.69, "asymmetry": 0, "Vzz_axis": "along c"}}}, "ground_state": {"method": "r²SCAN", "program": "dft", "energy_above_hull_meV_per_atom": 83, "magnetic_order": "none"}, "notes_on_the_results": {"notes": ["The parameters are for atoms at rest. Velocities are for the γ ray of 77.3 keV. The splitting has the sign of eQVzz, for the ground level's tabulated quadrupole moment Q of +547 mb (Stone, IAEA, INDC(NDS)-0833, 2021).", "At Au the isomer shift comes out as +2.66 mm/s.", "By Löwdin's projections in the DFT code, Au's d orbitals hold 9.64 electrons, and dxy + dx²−y² − (dxz + dyz)/2 − dz² is +0.02, with z along the axis of Vzz. These counts move charge from anions to cations, so they compare only between sites with like neighbours, and to about 0.03 electron. A positive imbalance makes Vzz more positive, but uneven p orbitals, which aren't counted, often outweigh it.", "The isomer shift is against a source in Pt, from the density at the nucleus by a straight line that is fitted to the measured shifts of 12 sites. It misses those by nearly a fifth of their range, so the shift isn't given as a value."]}, "run_times": {"this_property": ["r²SCAN single point with electric field gradients (4 atoms, 15,138 k-points): 1.9 min on 4 vCPUs (Intel Xeon).", "r²SCAN single point with electric field gradients on a coarser k-mesh as a check (4 atoms, 6,174 k-points): 2.2 min on 4 vCPUs (Intel Xeon).", "r²SCAN single point (4 atoms, 3,240 k-points): 44 s on 4 vCPUs (Intel Xeon).", "Together these used 19 vCPU-minutes."]}}